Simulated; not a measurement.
{"film": "amorphous TiSi₂O₆", "gas": "O₂", "method": "Plane-wave PAW DFT in VASP 6.6.1, at Γ, in fixed periodic cells with one neutral molecule or atom of the gas. The learned potential PET-MAD-S 1.6, with D3, proposed the sites and paths, and chose the optimiser's steps. It knows no spin, so it was shown N₂ in place of O₂. The search can therefore miss places where O₂ takes an electron from the film or reacts with it. Any structure here was then relaxed on r²SCAN+rVV10's own forces, with a cutoff of 400 eV and VASP's standard PAW datasets for most non-metals. Those settings also gave the vibrations, and leave multiple bonds such as N₂'s about 1% too long. Energies are single points at those structures, with more accurate datasets and a cutoff of 600 eV, in r²SCAN+rVV10, rev-vdW-DF2, PBE0-D3(BJ) and r²SCAN. The last lacks long-range dispersion, and any of them may prefer another site or path than the first's. O₂ is held in its triplet. Energies have no zero-point or thermal term, unless they say so.", "cells": "The film is modelled by 5 periodic cells, with no surface, which were chosen from 8 for a low energy and a wide gap. They were quenched from the melt, with springs to keep hot anions from pairing: 3 by the learned potential NEP89, under 1 GPa, at a median of about 10 K/ps and 2 by the learned potential PET-MAD-S 1.6 at a median of about 300 K/ps. The learned potential PET-MAD-S 1.6 then annealed each briefly and kept whichever of 210 or more local disturbances lowered it, and r²SCAN+rVV10 relaxed it to zero stress. This case tried 5 of them, with their atoms relaxed again in VASP.", "check_against_measurements": "This case has no verdict of its own. r²SCAN+rVV10's medians, with zero-point energy, were compared with measurements by marks that were set beforehand. For He, Ne, H₂, O₂, Ar and N₂ in plain, melt-quenched amorphous SiO₂ they're 0.07 eV from silica glass's heats of solution on average, and five bind too strongly. That passes the mark of 0.1 eV, but is 64% of their mean size, so it shows little more than that they're small. SiO₂ of ordinary density that was built by bond switching does the same.", "known_errors": "These are in r²SCAN+rVV10, with percentages of the values' mean size. A case's cells scatter by 0.12 eV (33%) on average, as a standard deviation, so a median of five is itself rough. In cells of 22 films, nearly all of light elements, eight k-points, relaxing at the final settings, or single points in a second code (our DFT code) each moved the value by at most 0.006 eV (under 2%) on average, as did eight copies of the cell with one molecule, in the learned potential. A harder search from another seed found a site more than 0.05 eV lower in 1 of 30 cells, by 0.38 eV (57% of that one).", "film_alone": {"atoms_in_a_cell": {"O": 72, "Si": 24, "Ti": 12}, "density_g_per_cm3": 2.49, "median_gap_at_Γ_eV": {"r²SCAN+rVV10": 3.71, "rev-vdW-DF2": 3.31, "PBE0-D3(BJ)": 5.78, "r²SCAN": 3.71}}, "definitions": "A cell's energy of solution is that of moving one molecule or atom from the vacuum to the lowest site found in that cell, and is negative where it binds. The gas has to stay whole, with no new covalent bond, though it may bind to a metal's ion, and H₂O, NH₃, HF and H₂ to any cation. The potential relaxed it from dozens of starts in each cell, and r²SCAN+rVV10 from the lowest few of those. A real film also has rare sites that cells so small lack, which could hold the first of a gas more tightly. The gas's vibrations are harmonic, with the film held. One whose force constant is negative or under 0.05 eV/Å² is listed as soft, and is raised to that wherever it's used. The film's strain energy is that of its atoms as they stand, with the gas taken away, minus the relaxed film's. Two of the film's atoms count as bonded up to 0.33 Å beyond their covalent radii's sum, but not a metal to a metal, Si or Ge, nor two cations that only share an edge. A bond is listed as broken or made only if their distance also changes by more than 0.5 Å.", "cells_with_a_value": 5, "free_gas_in_r²SCAN+rVV10": {"bonds_Å": [1.224], "wavenumbers_per_cm": [1640]}, "median_energy_of_solution_eV": {"r²SCAN+rVV10": -0.32, "rev-vdW-DF2": -0.27, "PBE0-D3(BJ)": -0.23, "r²SCAN": -0.1}, "methods_with_dispersion_agree": {"on_the_sign": true, "spread_eV": 0.09, "as_a_percent_of_r²SCAN+rVV10's": 28}, "r²SCAN+rVV10's_median_with_the_gas's_zero-point_energy_eV": -0.3, "by_cell": {"cell 1": {"energy_above_the_free_gas_eV": {"r²SCAN+rVV10": -0.32, "rev-vdW-DF2": -0.24, "PBE0-D3(BJ)": -0.23, "r²SCAN": -0.1}, "r²SCAN+rVV10": {"zero-point_energy_above_the_free_gas's_eV": 0.02, "gas's_wavenumbers_per_cm": [40, 60, 70, 80, 130, 1630], "gas's_bonds_Å": [1.225], "nearest_contacts_Å": "O···O 2.94, O···O 2.95, O···O 3.17, O···O 3.17, O···O 3.25, O···O 3.28", "gas's_Bader_charge": -0.01, "gas's_share_of_its_free_spin": 0.99, "from_its_centre_to_the_untouched_film's_nearest_atom_Å": 2.97, "film's_largest_move_Å": "O 0.04", "film's_strain_energy_eV": 0.0, "film's_bonds_changed": "none", "gas's_atoms_from_its_centre_Å": "O 0.23 -0.09 0.56; O -0.23 0.09 -0.56", "film's_atoms_within_4_Å_of_that_centre": "O -1.36 -2.62 -0.44; O 1.63 2.35 -0.97; O -2.45 1.87 0.83; O -0.82 3.29 -0.66; O 2.41 0.31 -2.50; O -1.16 -2.58 2.20; O -3.26 -0.62 1.44; Si 0.74 3.54 -0.33; O -2.59 -1.08 -2.31; Si -0.91 -3.45 0.87; O 0.32 1.92 3.20; O -1.45 -0.02 3.45; O 2.84 -2.16 1.15; O 0.86 -1.65 -3.32; Si 2.76 1.81 -1.98; Si -2.52 -2.54 -1.57; O 0.95 3.58 1.27; Ti -2.36 -1.39 2.82; O 0.68 -3.83 0.78"}}, "cell 2": {"energy_above_the_free_gas_eV": {"r²SCAN+rVV10": -0.34, "rev-vdW-DF2": -0.27, "PBE0-D3(BJ)": -0.26, "r²SCAN": -0.13}, "r²SCAN+rVV10": {"zero-point_energy_above_the_free_gas's_eV": 0.02, "gas's_wavenumbers_per_cm": [40, 50, 80, 90, 100, 1630], "gas's_bonds_Å": [1.224], "nearest_contacts_Å": "O···O 3.11, O···O 3.14, O···O 3.15, O···O 3.21, O···O 3.23, O···Ti 3.27", "gas's_Bader_charge": -0.01, "gas's_share_of_its_free_spin": 0.99, "from_its_centre_to_the_untouched_film's_nearest_atom_Å": 3.11, "film's_largest_move_Å": "O 0.02", "film's_strain_energy_eV": 0.0, "film's_bonds_changed": "none", "gas's_atoms_from_its_centre_Å": "O 0.44 0.41 0.12; O -0.44 -0.41 -0.12", "film's_atoms_within_4_Å_of_that_centre": "O 0.93 -0.39 -2.95; O 0.25 -0.44 3.10; O -2.67 1.69 0.83; O -0.60 1.86 -2.64; O 0.87 -2.92 1.60; O -2.94 -1.40 1.52; Ti -3.55 0.11 0.72; Si -0.06 0.68 -3.64; O -3.63 -0.39 -1.00; O 1.81 3.33 0.26; O -1.25 3.56 -0.46; O 3.91 0.51 -0.02; Ti 0.57 -2.24 3.24"}}, "cell 3": {"energy_above_the_free_gas_eV": {"r²SCAN+rVV10": -0.26, "rev-vdW-DF2": -0.11, "PBE0-D3(BJ)": -0.04, "r²SCAN": 0.01}, "r²SCAN+rVV10": {"zero-point_energy_above_the_free_gas's_eV": 0.04, "gas's_wavenumbers_per_cm": [80, 100, 160, 170, 180, 1620], "gas's_bonds_Å": [1.224], "nearest_contacts_Å": "O···Ti 2.57, O···O 2.77, O···O 2.82, O···O 2.86, O···O 2.92, O···O 2.92", "gas's_Bader_charge": -0.03, "gas's_share_of_its_free_spin": 0.98, "from_its_centre_to_the_untouched_film's_nearest_atom_Å": 2.61, "film's_largest_move_Å": "O 0.13", "film's_strain_energy_eV": 0.05, "film's_bonds_changed": "none", "gas's_atoms_from_its_centre_Å": "O 0.30 -0.45 0.28; O -0.30 0.45 -0.28", "film's_atoms_within_4_Å_of_that_centre": "O 0.83 -0.81 -2.47; O -1.25 0.49 2.50; O 1.00 1.75 2.08; O -2.88 -0.27 0.59; Ti -2.73 0.33 -1.12; Si -2.42 -0.55 2.10; O -2.12 -0.84 -2.33; O 0.69 3.20 -0.06; O 1.73 -2.73 -0.86; O -0.24 1.51 -3.01; Si 1.78 2.70 1.03; Si 2.13 -1.69 -2.07; O -0.95 -3.30 0.28; O 2.93 1.79 0.35; Si -0.32 1.74 3.00; Si 0.92 0.49 -3.46; O -2.56 2.06 -1.51; O 3.33 -0.75 -1.53; O -2.12 -2.17 2.30; Ti 0.28 -3.88 -0.91"}}, "cell 4": {"energy_above_the_free_gas_eV": {"r²SCAN+rVV10": -0.32, "rev-vdW-DF2": -0.27, "PBE0-D3(BJ)": -0.25, "r²SCAN": -0.11}, "r²SCAN+rVV10": {"zero-point_energy_above_the_free_gas's_eV": 0.02, "gas's_wavenumbers_per_cm": [40, 60, 70, 90, 100, 1630], "gas's_bonds_Å": [1.225], "nearest_contacts_Å": "O···O 3.04, O···O 3.11, O···O 3.17, O···O 3.18, O···O 3.22, O···O 3.24", "gas's_Bader_charge": -0.02, "gas's_share_of_its_free_spin": 0.99, "from_its_centre_to_the_untouched_film's_nearest_atom_Å": 3.09, "film's_largest_move_Å": "O 0.02", "film's_strain_energy_eV": 0.0, "film's_bonds_changed": "none", "gas's_atoms_from_its_centre_Å": "O 0.51 -0.34 -0.08; O -0.51 0.34 0.08", "film's_atoms_within_4_Å_of_that_centre": "O -0.58 -2.42 1.85; O 0.00 0.20 -3.10; O 1.62 2.75 0.15; O -1.80 -2.62 -0.52; O 0.38 2.12 2.63; O 2.54 0.33 -2.42; Si 0.72 3.18 1.45; O -2.26 -1.02 -2.63; Si -1.11 -3.44 0.69; Si -1.82 -2.50 -2.14; O -0.72 3.62 0.85; O -3.07 2.21 0.27; O -0.33 -2.75 -2.72; Si 1.50 -0.06 -3.61; O -1.64 2.82 -2.21"}}, "cell 5": {"energy_above_the_free_gas_eV": {"r²SCAN+rVV10": -0.34, "rev-vdW-DF2": -0.31, "PBE0-D3(BJ)": -0.13, "r²SCAN": -0.1}, "r²SCAN+rVV10": {"zero-point_energy_above_the_free_gas's_eV": 0.02, "gas's_wavenumbers_per_cm": [30, 40, 60, 80, 110, 1630], "gas's_bonds_Å": [1.224], "nearest_contacts_Å": "O···Ti 2.95, O···O 3.12, O···O 3.19, O···O 3.20, O···O 3.20, O···O 3.31", "gas's_Bader_charge": -0.02, "gas's_share_of_its_free_spin": 0.99, "from_its_centre_to_the_untouched_film's_nearest_atom_Å": 3.2, "film's_largest_move_Å": "O 0.71", "film's_strain_energy_eV": 0.02, "film's_bonds_changed": {"made": {"Ti–O": 1}}, "gas's_atoms_from_its_centre_Å": "O -0.02 0.07 0.61; O 0.02 -0.07 -0.61", "film's_atoms_within_4_Å_of_that_centre": "O -0.16 -3.24 -0.13; O 2.40 2.22 -0.37; Ti 0.48 -2.68 -1.93; O -2.21 2.41 0.67; O 2.12 -2.44 -1.05; O -2.96 -1.86 -0.33; O 3.25 -0.11 -1.33; O 0.06 3.50 -0.28; O -1.33 -2.29 -2.34; O -0.02 -2.75 2.62; Si 3.64 1.18 -0.45; Si -1.13 3.61 0.81; O -2.95 -1.23 2.21; Si -0.56 -3.64 1.36; O 1.03 -1.60 -3.45"}}}, "run_times": ["r²SCAN+rVV10 relaxation and vibrations of the free gas, in VASP (2 atoms): 442 s on 16 vCPUs (AMD EPYC).", "single points in r²SCAN+rVV10, then rev-vdW-DF2, then r²SCAN, then PBE0-D3(BJ), in VASP, 16 runs (2 to 110 atoms): 340 to 11,421 s each on 16 vCPUs (AMD EPYC, Intel Xeon).", "r²SCAN+rVV10 relaxation of the film alone, in VASP, 11 runs (108 atoms): 319 to 4,721 s each on 16 vCPUs (AMD EPYC, Intel Xeon).", "the search for sites and paths with the learned potential PET-MAD-S 1.6, 5 runs (110 atoms): 1,989 to 8,305 s each on 16 vCPUs (AMD EPYC, Intel Xeon).", "r²SCAN+rVV10 relaxation of the gas at a site, in VASP, 15 runs (110 atoms): 719 to 2,978 s each on 16 vCPUs (AMD EPYC, Intel Xeon).", "r²SCAN+rVV10 search for the saddle at a top, in VASP, 16 runs (110 atoms): 1,097 to 2,324 s each on 16 vCPUs (AMD EPYC, Intel Xeon).", "r²SCAN+rVV10 relaxations from both sides of the highest top, in VASP, 5 runs (110 atoms): 4,666 to 8,986 s each on 16 vCPUs (AMD EPYC, Intel Xeon).", "single points in r²SCAN+rVV10, in VASP, 10 runs (108 atoms): 382 to 767 s each on 16 vCPUs (AMD EPYC, Intel Xeon).", "r²SCAN+rVV10 vibrations of the gas in the held film, in VASP, 10 runs (110 atoms): 1,713 to 2,909 s each on 16 vCPUs (AMD EPYC, Intel Xeon)."]}